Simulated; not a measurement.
{"formula": "LaPdCuSn2", "space_group": "P2_1/m", "property": "optical response and colour of a metal", "method": {"name": "r²SCAN", "program": "dft", "known_error": "In our tests on 21 metals, its reflectance near 633 nm missed the measured one by 4 percentage points in the median, but by 19 to 28 in copper, TiN and AuAl₂, and in an earlier test by 38 in VN."}, "notes": ["The spectrum is that of independent particles, without local fields or spin–orbit coupling. The free electrons' damping isn't calculated, but taken as 0.1 eV. The transitions between bands are smeared by 0.1 eV, and their lifetimes, which would smooth peaks and dips, are left out.", "A reflectance is a flat surface's at normal incidence, and the colour is that of its mirror reflection in daylight. They and ε are means over polarisations. The film is free-standing and has that mean ε, and the sunlight is AM1.5G. The sphere is far smaller than the wavelength, and a value for a range is a mean over photon energy.", "r²SCAN puts the filled d bands of Cu too high, so any transitions from them begin too low, in a true metal by some tenths of an eV. r²SCAN misplaces the f levels of La, so the transitions from or to them are unreliable.", "The lowest plasmon is taken as the first energy at which ε₁ rises through zero with an ε₂ under 2, or under 5 if that zero is sharp. The strongest peak of energy loss can lie far higher. Over 8 eV ε₁ often grazes zero, so the plasmon can be many eV wide, and another zero could have counted. Its energy hasn't been tested against measurement."], "structure": {"cell": {"a": 4.536, "b": 4.499, "c": 10.845, "beta": 91.06}, "sites": [["La", "2e", 0.2379, 0.25, 0.2375], ["Pd", "2e", 0.2529, 0.25, 0.6347], ["Cu", "2e", 0.7957, 0.25, 0.9999], ["Sn", "2e", 0.2842, 0.25, 0.8785], ["Sn", "2e", 0.7485, 0.25, 0.5006]], "relaxed_in": "r²SCAN", "starting_structure": "a calculated one from the Open Quantum Materials Database"}, "values": {"unscreened_plasma_energy_of_free_electrons_eV": 4.87, "least_unscreened_plasma_energy_over_polarisations_eV": 3.9, "polarisation_of_plasmon_and_onset": "in the direction in which the crystal conducts best", "lowest_plasmon_eV": 12.73, "interband_onset_eV": null, "reflectance_percent": {"450 nm": 43, "550 nm": 47, "633 nm": 52, "650 nm": 52}, "permittivity_at_633_nm": {"ε1": -2.5, "ε2": 15}, "interband_ε2": {"0.5 eV": 48, "0.75 eV": 24, "1 eV": 18, "1.25 eV": 16, "1.5 eV": 14, "2 eV": 14, "3 eV": 11, "5 eV": 8.2}, "plasmonic_quality_−ε1/ε2_at_633_nm": 0.16, "colour_CIELAB": {"L*": 75, "a*": 3, "b*": 5, "C*": 6}, "sunlight_absorbed_by_an_opaque_piece_percent": 43, "daylight_through_a_10_nm_film_percent": 34, "width_of_hyperbolic_range_eV": 0.0, "absorption_of_a_small_sphere_in_water_um2_per_um3": {"400 to 700 nm": 19, "700 to 1350 nm": 8.2}, "mean_interband_ε2_from_800_to_2500_nm": 21}, "ground_state": {"method": "r²SCAN", "program": "dft", "energy_above_hull_meV_per_atom": 0, "magnetic_order": "none"}, "notes_on_the_results": {"notes": ["The free electrons' plasma energy is 4.87 eV (5.3 along b, 5.2 along a and 3.9 along c). The plasmon is given for light polarised in the direction in which the crystal conducts best. That polarisation's ε₁ first rises through zero at 1.64 eV, but with an ε₂ of 16 that is too damped to count as a plasmon. The lowest zero that is sharp, or has little loss, is the plasmon at 12.73 eV.", "For light polarised in the direction in which the crystal conducts best, the ε₂ of the transitions between bands is already over 1 at 0.3 eV, the lowest energy that is looked at, so no onset is given. A clear window, in which it stays under 1 just above the plasmon, is looked for only where the plasmon lies under 5 eV.", "At 633 nm, by axis, ε is −5.5 + 16i along a, −4.0 + 17i along b and 2.1 + 13i along c. Depending on the polarisation, the reflectance runs from 43 to 58%, a contrast of 15 points.", "The absorption of a small sphere of it in water has no strong, clear peak between 0.5 and 5 eV, but rises to 59 μm² per μm³ by 5 eV. The sphere's plasmon needs ε₁ near −3.5 and a small ε₂.", "From 1.62 eV to 2.81 eV, ε₁ is negative for one polarisation and positive for another, and that is the widest of several such stretches. But to count as hyperbolic it has to be larger in size than ε₂ in both, and no such range is 0.05 eV wide. Within that stretch it comes nearest at 2.29 eV, where ε is −2.5 + 13i along b and 2.2 + 11i at 5° from c."]}, "run_times": {"this_property": ["r²SCAN single point with independent-particle optics (10 atoms, 270 k-points, 135-point k-mesh for the optics, 175 bands, k·p interpolation between the k-points): 56 s on 16 vCPUs (AMD EPYC)."]}}